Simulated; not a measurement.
{"formula": "Mn2SiO4", "space_group": "Pnma", "property": "sound speeds, the Debye temperature, and rough estimates of the thermal conductivity", "method": {"name": "Christoffel's equation for sound, starting from the crystal as relaxed in optB86b-vdW", "program": "VASP 6.6.1", "run_in": "optB86b-vdW", "by_quantity": ["Debye temperature, longitudinal speed of sound, transverse speed of sound: optB86b-vdW, from the elastic constants"], "in_general": "The elastic constants, from strained cells in the ground state's own method, give the speeds and the Debye temperature. Cahill's model gives the conductivity of a glass, and Slack's formula a rough one for the crystal, with no scattering calculated and the anharmonicity guessed from Poisson's ratio. In our test on 51 measured crystals, with r²SCAN's elastic constants, Slack's was typically off by a factor of 2.6, either way. The ground state's own program gives the stresses. Our own scripts fit the elastic constants to them, and apply the published formulas."}, "values": {"longitudinal_sound_speed_of_a_polycrystal_in_km/s": 6.6, "shear_sound_speed_of_a_polycrystal_in_km/s": 3.25, "Debye_mean_of_the_sound_speeds_in_km/s": 3.62, "highest_sound_speed_in_any_direction_in_km/s": 7.55, "lowest_sound_speed_in_any_direction_in_km/s": 2.8, "acoustic_impedance_of_a_polycrystal_in_MRayl": 27.5, "Debye_temperature_from_the_elastic_constants_in_K": 478, "least_lattice_thermal_conductivity_at_300_K_by_Cahill's_model_in_W/(m_K)": 1.18, "lattice_thermal_conductivity_at_300_K_by_Slack's_formula_in_W/(m_K)": 1.8}, "structure": {"cell": {"a": 10.502, "b": 6.252, "c": 4.908}, "sites": [["Mn", "4a", 0, 0, 0], ["Mn", "4c", 0.2171, 0.25, 0.4817], ["Si", "4c", 0.4027, 0.25, 0.9263], ["O", "4c", 0.0488, 0.25, 0.7122], ["O", "4c", 0.4058, 0.25, 0.2591], ["O", "8d", 0.1651, 0.5388, 0.2837]], "relaxed_in": "optB86b-vdW", "starting_structure": "a measured one from the Crystallography Open Database"}, "notes_on_the_results": {"notes": ["Sound, from the elastic constants by VASP's optB86b-vdW: in a polycrystal 6.60 km/s lengthwise and 3.25 in shear, from a bulk modulus of 123 GPa, a shear modulus of 44.0 GPa and a density of 4.16 g/cm³. Its acoustic impedance is 27.5 MRayl.", "The three waves' speeds in km/s are 6.01, 3.30 and 2.80 along a; 6.95, 3.15 and 2.80 along b; 7.55, 3.30 and 3.15 along c. Over all directions they range from 2.80 to 7.55.", "Debye temperature: 478 K, from a mean speed of 3.62 km/s, which is over the single crystal's directions and weights the slowest waves most.", "Cahill's model gives 1.18 W/(m K) at 300 K for the conductivity that its lattice would have as a glass, which is roughly the least that it could have.", "Slack's formula gives 1.8 W/(m K) at 300 K, for 28 atoms in the primitive cell and a Grüneisen parameter of 2.05, which is only guessed from Poisson's ratio, 0.34. No scattering of phonons was calculated."]}, "run_times": {"this_calculation": ["The learned potential PET-OMat, finite-difference Hessian to precondition DFT's relaxation, 7 runs (28 atoms): 12 to 15 s each on 4 vCPUs (Intel Xeon), summing to 91 s.", "VASP, optB86b-vdW relaxation in a fixed cell for the elastic constants, 7 runs (28 atoms, 60 k-points, spin-polarised): from 8.8 min (2 steps) to 32 min (5 steps) on 32 vCPUs, summing to 2.5 h.", "Together these used 82 vCPU-hours."]}}